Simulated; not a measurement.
{"formula": "PbMo(BO3)2", "space_group": "R-3", "property": "magnetic ordering temperature, exchange couplings and magnons", "method": {"name": "r²SCAN+U (U = 2.7 eV on Mo) fit to collinear orders' energies, with a classical Monte Carlo", "program": "The DFT code and UppASD 6.0.2", "known_error": "On oxides and fluorides with a U it was mostly too low, and came within a quarter of the measured ordering temperature for 7 of 9 in our first test but only 1 of 11 in a second, where it gave 0.1 to 2 times the measured one, and it was far too high for a ferromagnetic iodide."}, "notes": ["These values belong to the calculated collinear order, which may well not be the real one, and another order would have others.", "The couplings are from the energies of collinear orders, with the relaxed crystal held. 14 runs were made, in cells of up to 40 atoms. The k-meshes have 24 to 49 points.", "The model leaves out anisotropy, which can hold a collinear order against a small gain.", "The Curie–Weiss temperature is much rougher than an ordering temperature, and can have the wrong sign where couplings compete.", "A coupling's neighbours are the number of such pairs that an atom of its first site has, on average.", "With the same couplings, quantum spins S would have mean-field and Curie–Weiss temperatures (S + 1)/S times as large as these classical ones.", "With a U the couplings and magnons may still be too strong. Classical spins order too low, which can hide that in the temperature.", "The values leave out spin–orbit coupling.", "The remaining notes are on the crystal's structure and ground state.", "The gap in r²SCAN+U may be too narrow, but a U on Mo or W can also open a gap in a crystal that is really a metal.", "r²SCAN+U can choose the wrong magnetic order, or give one to a crystal that really has none."], "caution": "Some of these results are doubtful; see the notes after them.", "values": {"curie_temperature_K": null, "mean_field_temperature_K": null, "curie_weiss_temperature_K": 30, "model_keeps_the_order": false, "magnon_bandwidth_meV": null, "mean_spins_with_what_they_induce_μB": {"Mo": 2.0}, "chief_couplings": [{"pair": "Mo–Mo", "distance_Å": 4.96, "neighbours": 6, "J_meV": 1.31}, {"pair": "Mo–Mo", "distance_Å": 8.02, "neighbours": 6, "J_meV": -0.03}]}, "structure": {"cell": {"a": 4.961, "c": 16.824}, "sites": [["Pb", "3a", 0, 0, 0], ["Mo", "3b", 0, 0, 0.5], ["B", "6c", 0, 0, 0.2359], ["O", "18f", 0.0338, 0.419, 0.9046]], "relaxed_in": "r²SCAN+U (U = 2.7 eV on Mo)", "starting_structure": "a calculated one from the Alexandria database"}, "ground_state": {"method": "r²SCAN+U", "program": "dft", "energy_above_hull_meV_per_atom": 42, "magnetic_order": "ferromagnetic", "kind_of_order_is_decided_in_this_method": false}, "notes_on_the_results": {"notes": ["They are fitted to E = −Σ J e·e over pairs of unit vectors, so a positive J favours parallel spins. There are 4 couplings, out to 8.6 Å, which take in those of longer bonds. Of the couplings, 2 are too small to tell from none, and taken as none. The fit misses the energies by 0.04 meV per spin, where those energies span 5.4 meV per spin. One of the orders lies 0.15 meV per spin below the calculated order.", "All of one atom's couplings add up to: Mo +7.72 meV.", "Cooled in UppASD, the model ends in another collinear order, 0.16 meV per spin below this order. That gain is 4.1% of the cooled state's energy. In that state the Mo–Mo pairs at 8.02 Å that are parallel in this order have a mean cosine of −1.00.", "In a classical Monte Carlo (UppASD) the cooled state orders at 19 K, against 31 K in mean field. Since that state isn't the collinear order that was calculated, neither of its temperatures is given as a value.", "The remaining notes are on the crystal's structure and ground state.", "The magnetic order is undecided, since the lowest states are too close to rank with confidence.", "The gap depends on the order: in r²SCAN+U and on the same k-points, another state, with opposed spins and no net moment, has a gap that is 0.20 eV wider."]}, "run_times": {"this_property": ["r²SCAN+U single point, 12 runs (spin-polarised): from 9 s (20 atoms, 40 k-points) to 47 s (40 atoms, 24 k-points) on 16 vCPUs (Intel Xeon), summing to 4.7 min.", "r²SCAN+U single point, 2 runs (20 atoms, 49 k-points, spin-polarised): 13 to 15 s each on 4 vCPUs (Intel Xeon).", "UppASD, classical Heisenberg Monte Carlo temperature scan with the model's ground state (1 spin and 6 couplings per cell, supercells of some thousands of spins): 21 s on 16 vCPUs (Intel Xeon).", "Together these used 82 vCPU-minutes."]}}